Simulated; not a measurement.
{"material": "CaSn₃ on Cd₂SeTe(001)", "family": "metallic compounds on III–V and II–VI semiconductors", "design": {"semiconductor": "Cd2SeTe", "face": "(001)", "contact": "CaSn3"}, "name": "CaSn₃ on Cd₂SeTe(001)", "semiconductor": "Cd2SeTe", "semiconductor_face": "(001)", "contact": "CaSn3", "contact_structure": "relaxed from COD 5910066", "contact_space_group": "Pm-3m", "spin": "none, so any magnetic order is left out", "terminating_element": null, "segregated_element": null, "method": "Periodic cells of alternating semiconductor and contact, each with two interfaces and its own orientation of the contact, which takes the strain. The learned potential PET-MAD chose each cell's endings and arrangement. Our DFT code then relaxed all but the semiconductor's middle in r²SCAN (PAW, 480 eV). A barrier joins r²SCAN's Fermi level to the bulk's HSE06 band edges through the electrostatic potential in that middle, with spin–orbit coupling in the valence edge. It and the interface energy are means of the cell's two interfaces. The interface energy is against the bulk semiconductor and the strained contact, whose strain energy is the learned potential's, at the chemical potentials given, which are in the middle of any range that is left free, and against the pure element for any added atoms. That with no reservoir has each cell at the potentials that favour it least, of those that the two crystals allow with the difference between the two mixed elements held as given. A relaxation has settled once its forces are under 0.12 eV/Å and the next step promises under 0.03 eV, or once they are under 0.35 eV/Å and two steps have gained under 0.03 eV.", "check_against_measurements": {"summary": "This method failed its comparison with measurements on such contacts. Against 47 published barriers of cleanly laid contacts on III–V crystals, nearly all pure metals and two on an antimony-covered face, it was 0.30 eV off (root mean square), and 0.19 eV too low on average. The difference between two contacts on one crystal was 0.22 eV off, which is worse than the 0.17 eV of predicting none, though the difference between two semiconductors under one metal did beat that. These compounds, the ordered alloys and interface energies are unchecked. So these values are this method's, and aren't known to be a real contact's.", "properties": {}}, "notes": ["every interface is clean and at 0 K; the search lets the outer 3 to 4 Å of each crystal mix, which for a reactive metal can take up most or all of the contact, as that may be only 11 Å thick", "the search is short and can miss the lowest arrangement, and the barriers have no image lowering or band bending", "the k-mesh is shifted to leave out the zone's centre, so states at a band's very edge aren't sampled; a negative barrier means that the Fermi level lies in the band, and its size is rough", "VASP supplied the band edges' small steps from the k-mesh to the true extrema, and the spin–orbit shift", "the two mixed elements' chemical potentials differ as the energies of formation of CdSe and CdTe do, or as nearly as the contact allows", "Cd₂SeTe is an ordered crystal, which stands for the alloy with equal parts", "a parent compound's calculated gap is 0.2 to 0.4 eV too narrow, so this crystal's is probably narrower than the real alloy's", "the comparison with measurements above has no II–VI crystal; in a separate one, electron barriers on ZnS, ZnTe and CdTe were nearly 0.4 eV too low"], "caution": "Some of these results are doubtful; see the notes after them.", "electron_barrier_eV": -0.37, "hole_barrier_eV": 1.47, "hse06_band_gap_eV": 1.1, "interface_energy_J_per_m2": -0.86, "interface_energy_with_no_reservoir_J_per_m2": 0.29, "values_are": "means over the cells", "cells_without_a_result": 0, "barrier_standard_error_eV": 0.28, "barrier_standard_error_is": "from the difference between a cell's two interfaces", "chemical_potentials_against_the_elements_eV": {"Cd": -0.55, "Se": -0.95, "Te": -0.55, "Ca": -0.9, "Sn": -0.3}, "cells": [{"contact_face": "(100)", "contact_strains_percent": [-5.0, -5.0], "area_angstrom2": 40.5, "formula": "Ca10Cd17Se11Sn18Te10", "electron_barrier_eV": -0.37, "hole_barrier_eV": 1.47, "interface_energy_J_per_m2": -0.86, "rough_electron_barriers_at_the_semiconductors_upper_and_lower_faces_from_the_field_in_its_middle_eV": [-0.65, -0.09], "k_mesh": [4, 4, 1], "largest_force_eV_per_angstrom": 0.087, "relaxation_settled": true, "thickest_mixed_layer_angstrom": 4.2, "contact_atoms": 28, "contact_atoms_over_3.6_angstrom_from_the_semiconductors": 21, "structure_from_the_learned_potential": {"lattice_angstrom": [[4.5, 4.501, 0.0], [-4.5, 4.501, 0.0], [1.01, -2.552, 49.824]], "species": ["Sn", "Sn", "Sn", "Sn", "Ca", "Se", "Ca", "Se", "Se", "Cd", "Cd", "Ca", "Te", "Te", "Cd", "Cd", "Se", "Se", "Cd", "Cd", "Te", "Te", "Cd", "Cd", "Se", "Se", "Cd", "Cd", "Te", "Te", "Cd", "Cd", "Se", "Se", "Cd", "Cd", "Te", "Te", "Cd", "Cd", "Se", "Se", "Ca", "Cd", "Te", "Ca", "Te", "Ca", "Sn", "Sn", "Sn", "Sn", "Sn", "Sn", "Ca", "Ca", "Sn", "Sn", "Sn", "Sn", "Sn", "Sn", "Ca", "Ca", "Sn", "Sn"], "cartesian_positions_angstrom": [[2.349, 2.097, -18.992], [4.379, 4.335, -19.118], [0.161, 4.301, -19.209], [2.135, 6.628, -19.067], [-0.104, 2.268, -16.605], [-2.059, 5.341, -16.459], [0.28, 6.561, -15.447], [3.48, 4.674, -14.874], [0.295, 3.804, -14.246], [-3.307, 5.715, -13.735], [-1.796, 3.934, -12.398], [2.29, 4.327, -12.249], [0.104, 6.746, -11.208], [0.024, 2.246, -10.903], [0.041, 8.881, -9.26], [-0.064, 4.611, -9.258], [2.246, 4.493, -7.853], [-2.259, 4.506, -7.789], [-2.25, 6.751, -6.324], [2.25, 6.751, -6.324], [0.0, 6.751, -4.631], [0.0, 2.25, -4.631], [0.0, 0.0, -2.94], [0.0, 4.501, -2.94], [2.25, 4.501, -1.47], [-2.25, 4.501, -1.47], [-2.25, 6.751, 0.0], [2.25, 6.751, 0.0], [0.0, 6.751, 1.693], [0.0, 2.25, 1.693], [0.0, 0.0, 3.384], [0.0, 4.501, 3.384], [2.25, 4.501, 4.854], [-2.25, 4.501, 4.854], [-2.25, 6.751, 6.324], [2.25, 6.751, 6.324], [-0.016, 6.696, 8.057], [0.013, 2.243, 8.032], [-4.299, 4.48, 9.652], [-0.189, 4.434, 9.747], [2.273, 4.681, 10.867], [-2.289, 4.307, 11.47], [-1.926, 6.963, 12.449], [2.352, 6.309, 12.85], [0.186, 2.391, 14.358], [-2.507, 4.392, 14.877], [0.118, 6.412, 14.691], [0.96, 4.266, 17.243], [-0.212, 0.68, 17.563], [-2.214, 3.12, 17.727], [3.205, 4.097, 20.085], [-1.173, 4.376, 20.107], [0.949, 6.492, 20.029], [1.025, 1.932, 19.934], [1.014, 4.186, 22.536], [-3.47, 4.216, 22.561], [-1.237, 1.946, 23.104], [-1.224, 6.458, 23.254], [1.048, 6.433, 25.338], [1.002, 1.937, 25.33], [3.272, 4.216, 25.33], [-1.222, 4.175, 25.338], [1.032, 4.154, 27.827], [-3.468, 4.184, 27.802], [-1.241, 1.892, 28.685], [-1.191, 6.475, 28.466]]}, "structure_relaxed_in_r2scan": {"lattice_angstrom": [[4.5, 4.501, 0.0], [-4.5, 4.501, 0.0], [0.979, -2.435, 49.919]], "species": ["Sn", "Sn", "Sn", "Sn", "Ca", "Se", "Ca", "Se", "Se", "Cd", "Cd", "Ca", "Te", "Te", "Cd", "Cd", "Se", "Se", "Cd", "Cd", "Te", "Te", "Cd", "Cd", "Se", "Se", "Cd", "Cd", "Te", "Te", "Cd", "Cd", "Se", "Se", "Cd", "Cd", "Te", "Te", "Cd", "Cd", "Se", "Se", "Ca", "Cd", "Te", "Ca", "Te", "Ca", "Sn", "Sn", "Sn", "Sn", "Sn", "Sn", "Ca", "Ca", "Sn", "Sn", "Sn", "Sn", "Sn", "Sn", "Ca", "Ca", "Sn", "Sn"], "cartesian_positions_angstrom": [[2.363, 2.062, -19.021], [4.402, 4.285, -19.154], [0.205, 4.279, -19.245], [2.22, 6.575, -19.16], [-0.136, 2.348, -16.569], [-2.098, 5.342, -16.454], [0.21, 6.586, -15.39], [3.45, 4.722, -14.888], [0.294, 3.834, -14.195], [-3.349, 5.712, -13.736], [-1.782, 3.971, -12.423], [2.314, 4.323, -12.233], [0.128, 6.763, -11.158], [0.016, 2.244, -10.864], [0.052, 8.905, -9.232], [-0.078, 4.603, -9.262], [2.238, 4.495, -7.822], [-2.253, 4.508, -7.74], [-2.25, 6.751, -6.324], [2.25, 6.751, -6.324], [0.0, 6.751, -4.631], [0.0, 2.25, -4.631], [0.0, 0.0, -2.94], [0.0, 4.501, -2.94], [2.25, 4.501, -1.47], [-2.25, 4.501, -1.47], [-2.25, 6.751, 0.0], [2.25, 6.751, 0.0], [0.0, 6.751, 1.693], [0.0, 2.25, 1.693], [0.0, 0.0, 3.384], [0.0, 4.501, 3.384], [2.25, 4.501, 4.854], [-2.25, 4.501, 4.854], [-2.25, 6.751, 6.324], [2.25, 6.751, 6.324], [-0.015, 6.719, 8.036], [0.016, 2.259, 8.009], [-4.329, 4.506, 9.668], [-0.149, 4.457, 9.75], [2.283, 4.696, 10.902], [-2.277, 4.331, 11.388], [-1.936, 6.945, 12.479], [2.339, 6.396, 12.862], [0.188, 2.437, 14.355], [-2.527, 4.438, 15.097], [0.128, 6.456, 14.714], [0.986, 4.331, 17.246], [-0.156, 0.476, 17.541], [-1.986, 2.88, 17.774], [3.172, 3.971, 19.992], [-1.21, 4.452, 20.069], [0.96, 6.497, 20.02], [0.941, 1.92, 19.849], [1.033, 4.14, 22.426], [-3.539, 4.237, 22.423], [-1.286, 1.961, 23.078], [-1.235, 6.407, 23.323], [1.043, 6.458, 25.293], [0.965, 1.946, 25.277], [3.263, 4.229, 25.279], [-1.257, 4.148, 25.281], [0.998, 4.19, 27.798], [-3.431, 4.248, 27.834], [-1.249, 1.983, 28.876], [-1.176, 6.555, 28.55]]}}], "notes_on_the_results": {"notes": ["in cell 1 the two interfaces together are rich in the semiconductor's anions, as the search could choose among a face's endings and add atoms; a real contact with fewer to draw on could have another barrier", "at electron barriers under 0.14 eV the Fermi level is inside r²SCAN's own conduction band, whose electrons may hold the barrier up", "in its cell the two crystals have mixed, so the interface isn't abrupt: the barrier there is that of the mixed layer found, and not of the contact's own crystal and face, and the interface energy includes the heat of that reaction, as far as this thin cell and short search let it go", "the search could add or remove atoms at the chemical potentials given, as if from a reservoir, and the interface energy includes what that gained; had the two crystals been their only source, with pure elements left over or the alloy's proportions shifted, the same cells would give 0.29 J/m², or less if those elements reacted in turn", "along (001) this ordered alloy is a stack of pure planes, and the search tried only three of each face's four endings, so which parent compound's layer meets the contact, and a surplus of up to a plane, may come from that limit or from only a slight preference"]}, "run_times": ["structure search with the learned potential PET-MAD (66 atoms): 236 s on 16 vCPUs (Intel Xeon).", "r²SCAN relaxation in our DFT code (66 atoms): 250 s on 16 vCPUs (Intel Xeon).", "r²SCAN single point in our DFT code (66 atoms): 597 s on 16 vCPUs (Intel Xeon)."]}